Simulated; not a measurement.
{"formula": "Y4RhZn3", "space_group": "P4/mmm", "property": "Bader charges", "method": {"name": "r²SCAN, with Bader's analysis of the density", "program": "our DFT code", "known_error": "In our tests on over 100 crystals, our DFT code's and VASP's mean charges of an element differed by 0.01 e in the median, and by about 0.3 e at most, in perchlorates, where our DFT code's match a calculation with all the electrons."}, "notes": ["Sites are numbered by element in the order of the structure's list, and are given only where an element's atoms differ by 0.05 e or more.", "A Bader charge is not an oxidation state: in a salt it's usually smaller, and in an alloy it also counts how the atoms share the space.", "Our own script averages the atoms' charges, and gives any maximum of the density on a bond between two like atoms of a non-metal or metalloid to those atoms.", "Electrons between the atoms, as in an electride, count as an atom's unless the density has a maximum there."], "structure": {"cell": {"a": 3.521, "c": 14.139}, "sites": [["Y", "2g", 0, 0, 0.1165], ["Y", "2g", 0, 0, 0.3725], ["Rh", "1c", 0.5, 0.5, 0], ["Zn", "1d", 0.5, 0.5, 0.5], ["Zn", "2h", 0.5, 0.5, 0.2471]], "relaxed_in": "r²SCAN", "starting_structure": "a calculated one from the Alexandria database"}, "values": {"mean_charges_e": {"Y": 1.52, "Rh": -1.88, "Zn": -1.4}, "charges_of_unlike_sites_e": {"Y1": 1.56, "Y2": 1.47, "Zn1": -1.47, "Zn2": -1.36}, "mean_basin_volumes_Å3": {"Y": 16.8, "Rh": 28.0, "Zn": 26.8}}, "ground_state": {"method": "r²SCAN", "program": "our DFT code", "energy_above_hull_meV_per_atom": 12, "magnetic_order": "none"}, "run_times": {"this_property": ["Our DFT code, r²SCAN single point with Bader charges (8 atoms, 512 k-points): 19 s on 4 vCPUs (AMD EPYC)."]}}